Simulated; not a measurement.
{"formula": "Hf2TiFe2Pd2As4", "space_group": "Pm", "property": "Bader charges", "method": {"name": "r²SCAN, with Bader's analysis of the density", "program": "our DFT code", "known_error": "In our tests on over 100 crystals, our DFT code's and VASP's mean charges of an element differed by 0.01 e in the median, and by about 0.3 e at most, in perchlorates, where our DFT code's match a calculation with all the electrons."}, "notes": ["Sites are numbered by element in the order of the structure's list, and are given only where an element's atoms differ by 0.05 e or more.", "A Bader charge is not an oxidation state: in a salt it's usually smaller, and in an alloy it also counts how the atoms share the space.", "Our own script averages the atoms' charges, and gives any maximum of the density on a bond between two like atoms of a non-metal or metalloid to those atoms.", "Electrons between the atoms, as in an electride, count as an atom's unless the density has a maximum there.", "The values leave out spin–orbit coupling.", "The remaining notes are on the crystal's structure and ground state.", "r²SCAN puts the magnetic metals Cr, Fe and Co too low in energy beside many of their compounds, so one that has been made can seem unstable, most of all where that element is among its competing phases.", "r²SCAN can give a metal moments that are too large, or that the real one lacks, and can choose the wrong order."], "structure": {"cell": {"a": 6.461, "b": 3.788, "c": 7.548, "beta": 91.54}, "sites": [["Hf", "1a", 0, 0, 0], ["Hf", "1b", 0.0969, 0.5, 0.367], ["Ti", "1a", 0.5038, 0, 0.8646], ["Fe", "1a", 0.9378, 0, 0.6439], ["Fe", "1b", 0.1612, 0.5, 0.7294], ["Pd", "1a", 0.4057, 0, 0.25], ["Pd", "1b", 0.706, 0.5, 0.1202], ["As", "1a", 0.3203, 0, 0.5693], ["As", "1a", 0.7982, 0, 0.336], ["As", "1b", 0.3, 0.5, 0.0357], ["As", "1b", 0.7702, 0.5, 0.7848]], "relaxed_in": "r²SCAN", "starting_structure": "a calculated one from the Open Quantum Materials Database"}, "values": {"mean_charges_e": {"Hf": 1.68, "Ti": 1.42, "Fe": 0.12, "Pd": -0.53, "As": -0.99}, "charges_of_unlike_sites_e": {"Hf1": 1.64, "Hf2": 1.71, "Fe1": 0.15, "Fe2": 0.08, "Pd1": -0.45, "Pd2": -0.61, "As1": -0.88, "As2": -0.88, "As3": -1.2, "As4": -0.99}, "mean_basin_volumes_Å3": {"Hf": 13.6, "Ti": 10.7, "Fe": 12.5, "Pd": 18.3, "As": 21.3}}, "ground_state": {"method": "r²SCAN", "program": "our DFT code", "energy_above_hull_meV_per_atom": 37, "magnetic_order": "ferromagnetic"}, "run_times": {"this_property": ["Our DFT code, r²SCAN single point with Bader charges (11 atoms, 480 k-points, spin-polarised): 3.6 min on 16 vCPUs (Intel Xeon)."]}}